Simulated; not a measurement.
{"formula": "FeAl", "space_group": "P4/mmm", "property": "dilute substitutional solute", "of": {"solute": "Sn"}, "method": {"name": "r²SCAN supercell, relaxed in a fixed cell and corrected for its strain", "program": "dft", "known_error": "In pure non-magnetic metals, plain r²SCAN missed 22 measured heats of solution by 0.13 eV on average and up to 0.5, 32 changes of volume by 0.6 Å³ and up to 3.8, with transition metals' the worst, and 18 bindings with a vacancy by 0.07 eV and up to 0.2, and all three heats at saturation were 0.3 to 0.7 eV too high; no compound was checked; no magnet was checked in this functional."}, "notes": ["One atom of Sn took the place of one of Al or Fe in an antiferromagnetic supercell of 64 atoms that repeats every 10.2 Å, and the atoms were relaxed in the fixed cell. Each of two unlike sites was calculated.", "The remaining notes are on the crystal's structure and ground state.", "A real form can lie above another if it is made at high pressure or temperature. DFT can also misrank two forms, as r²SCAN puts rutile above anatase, and hcp Co above bcc.", "r²SCAN puts the magnetic metals Cr, Fe and Co too low in energy beside many of their compounds, so one that has been made can seem unstable, most of all where that element is among its competing phases.", "r²SCAN can give a metal moments that are too large, or that the real one lacks, and can choose the wrong order."], "structure": {"cell": {"a": 3.052, "c": 2.711}, "sites": [["Fe", "1a", 0, 0, 0], ["Al", "1d", 0.5, 0.5, 0.5]], "relaxed_in": "r²SCAN", "starting_structure": "a measured one from the Crystallography Open Database"}, "values": {"replaces": "Al", "heat_of_solution_from_its_element_eV": 1.15, "chemical_potential_of_the_replaced_atom_for_that_heat_from_its_element_eV": -0.29, "heat_of_solution_at_saturation_eV": 1.15, "change_of_volume_Å3_per_solute_atom": 9.1}, "ground_state": {"method": "r²SCAN", "program": "dft", "energy_above_hull_meV_per_atom": 45, "magnetic_order": "antiferromagnetic"}, "notes_on_the_results": {"notes": ["Its heat of solution on Al is 1.15 eV, counted from grey Sn (space group Fd-3m). By these energies the host lies above a mixture of other phases, and so can't grow in equilibrium. The conditions that those would set stand in for its growth, with a chemical potential, counted from the element at 0 K, of −0.29 eV for Al. The heat would be 2.26 eV on Fe. None of the compounds of Sn that were calculated would form first in that growth, so the heat at saturation is the same. The higher the heat at saturation, the less dissolves. The host lies 45 meV per atom above its competing phases of other formulas, and is taken as level with them for the chemical potentials, which is a convention: setting them by the host and some of those phases could move a heat by many times that much. r²SCAN puts grey tin about 0.1 eV too low beside the metal, which raises a heat that is counted from it.", "With the Sn on Al, relaxing moves the nearest atoms: 8 Fe by 0.07 Å outwards; 6 Al by 0.03 Å outwards on average. The Sn stays on the site, and as nearest neighbours has 8 Fe at 2.62 Å and 6 Al at 2.77 to 3.07 Å. By the cell's stress and the host's bulk modulus, each atom of Sn would swell the crystal by 9.1 Å³, or 72% of a mean atom's volume. For the fixed cell's strain, 0.02 eV has been taken off its energy there. For a large misfit, larger cells changed the heats by up to 0.2 eV in our three tests, and may change them by more. The Sn has next to no moment.", "On Fe the Sn would change the volume by +12.8 Å³, and has 8 Al at 2.70 Å and 6 Fe at 2.74 to 3.04 Å.", "No site between the atoms was calculated. Each cell was relaxed again after the Sn had been pushed 0.3 Å off its place, so that no symmetry could hold it. That gained no more than 0.02 eV. A lower form may still have been missed. Zero-point motion and the entropy of vibrations are left out.", "The remaining notes are on the crystal's structure and ground state.", "The crystal's relaxation began in space group Pm-3m with 2 atoms in the primitive cell, and didn't keep that symmetry.", "Another structure of this formula, one built by analogy with a form of FeGa, in space group R-3m, lies 34 meV per atom below the crystal."]}, "run_times": {"this_property": ["Choice of a supercell: 3 s on 16 vCPUs (AMD EPYC).", "r²SCAN single point (4 atoms, 3,072 k-points, spin-polarised): 9 s on 4 vCPUs (Intel Xeon 6975P-C).", "r²SCAN single point, 2 runs (4 atoms, 3,072 k-points, spin-polarised): 12 to 13 s each on 4 vCPUs (AMD EPYC).", "r²SCAN single point, 2 runs (64 atoms, 192 k-points, spin-polarised): 93 s to 2.6 min each on 16 vCPUs (AMD EPYC).", "r²SCAN relaxation in a fixed cell, 6 runs (64 atoms, 3×3×3 k-mesh, spin-polarised): from 38 s (4 steps) to 3.3 min (5 steps) on 16 vCPUs (AMD EPYC), summing to 8.8 min.", "Together these used 3.5 vCPU-hours.", "Its runs, timed or not, include those on the perfect crystal, but not any shared ones behind its elements' energies and its competing phases."]}}